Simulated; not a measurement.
{"formula": "Ca2Ag5Zn5", "space_group": "Pmmm", "property": "electric field gradients and quadrupole couplings", "method": {"name": "r²SCAN", "program": "dft", "known_error": "In our tests on 74 crystals, 83 quadrupole couplings of various elements lay typically 10% from the measured ones, and within 25% four times in five, though small ones can be far off."}, "notes": ["The gradients are for atoms at rest. Vzz is the tensor's principal value of largest size. A coupling is the size of eQVzz/h, for the isotope's tabulated quadrupole moment Q (Stone, IAEA, INDC(NDS)-0833, 2021). A site's number counts its element's sites in the structure's order."], "caution": "Some of these results are doubtful; see the notes after them.", "values": {"sites": {"Ca1": {"Vzz_1e21_V_per_m2": 2.23, "asymmetry": 0.06, "isotope": "43Ca", "quadrupole_coupling_size_MHz": 2.2, "highest_NQR_line_MHz": 0.471}, "Ca2": {"Vzz_1e21_V_per_m2": 2.16, "asymmetry": 0.1, "isotope": "43Ca", "quadrupole_coupling_size_MHz": 2.13, "highest_NQR_line_MHz": 0.456}, "Ag1": {"Vzz_1e21_V_per_m2": 8.55, "asymmetry": 0.18}, "Ag2": {"Vzz_1e21_V_per_m2": -6.01, "asymmetry": 0.64}, "Ag3": {"Vzz_1e21_V_per_m2": -5.4, "asymmetry": 0.16}, "Zn1": {"Vzz_1e21_V_per_m2": 4.17, "asymmetry": 0.43, "Vzz_axis": "along b", "isotope": "67Zn", "quadrupole_coupling_size_MHz": 12.3, "highest_NQR_line_MHz": 3.57}, "Zn2": {"Vzz_1e21_V_per_m2": 4.47, "asymmetry": 0.34, "Vzz_axis": "at 59° to its shortest bond (to Zn)", "isotope": "67Zn", "quadrupole_coupling_size_MHz": 13.2, "highest_NQR_line_MHz": 3.87}}}, "structure": {"cell": {"a": 4.479, "b": 5.307, "c": 9.482}, "sites": [["Ca", "1a", 0, 0, 0], ["Ca", "1g", 0, 0.5, 0.5], ["Ag", "1d", 0.5, 0, 0.5], ["Ag", "2q", 0, 0, 0.3207], ["Ag", "2r", 0, 0.5, 0.1666], ["Zn", "1f", 0.5, 0.5, 0], ["Zn", "4v", 0.5, 0.2502, 0.2457]], "relaxed_in": "r²SCAN", "starting_structure": "a calculated one from the Alexandria database"}, "ground_state": {"method": "r²SCAN", "program": "dft", "energy_above_hull_meV_per_atom": 1, "magnetic_order": "none"}, "notes_on_the_results": {"notes": ["At Ca1, Ca2, Ag1, Ag2 and Ag3, a coarser mesh of k-points may change the gradient by up to a quarter, or by 0.04 × 10²¹ V/m² where it is small."]}, "run_times": {"this_property": ["r²SCAN single point with electric field gradients (12 atoms, 810 k-points): 20 s on 16 vCPUs (AMD EPYC).", "r²SCAN single point with electric field gradients (12 atoms, 392 k-points): 48 s on 4 vCPUs (AMD EPYC).", "Together these used 8.5 vCPU-minutes."]}}